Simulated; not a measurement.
{"material": "amorphous SiO₂/largely crystalline HfO₂ with an oxide layer of 75% W and 25% Sr", "family": "dipole layers between amorphous silica and largely crystalline hafnia", "design": {"dopant": "W", "codopant": "Sr", "share": 25}, "added_cations_1e14_per_cm2": {"Sr": 1.81, "W": 5.44}, "method": "Learned potentials made this structure. NEP89 quenched the two films, and PET-MAD relaxed them, and then, with every mass set to 25 u, melted the middle of the stack at 5000 K, held it at 3200 K for 4.5 ps, cooled it to 1400 K in 9 ps and then to 100 K, and relaxed it. r²SCAN at 500 eV (PAW, Γ point, dipole correction) then relaxed it for up to 12 steps, towards 0.12 eV/Å. Atoms tagged 0 stayed where the potentials put them, and those tagged 2 moved as one body. The undoped stacks' and crystalline oxides' values were calculated beforehand in the DFT code, with the same PAW files. A threshold shift is the vacuum step of a blank, which is the same stack with a layer of HfO₂, less this stack's.", "check_against_measurements": "This method missed its check: for six elements, differences between mean shifts were 0.32 V off, where 0.25 was allowed and predicting no change gives 0.44. That supports a large change's direction, and not its size. The other quantities are unchecked. Measured with Sr alone, in other stacks: the most negative of five caps of unknown dose (Kirsch et al., Applied Physics Letters, 2008), whose shifts were 0.25 to 0.6 V in size (Sivasubramani et al., VLSI Symposium 2007). No measured shift was compared for W.", "limits": "There is no silicon channel, gate metal or fixed charge, and the layer was put at the interface by hand. The potentials have no explicit long-range electrostatics. PET-MAD's energies favour large dipoles more than r²SCAN's do, so it probably exaggerates differences between layers. The slab's free faces can set its gap. The melt's height is fixed by an assumed volume for each oxide, which the added thickness mostly repeats.", "note": "This is one small glass. Its step scatters from glass to glass by 0.6 to 1.2 V, depending on the layer, so only the mean of many is a prediction. A state's shares are as the DFT code divides it among the atoms, and another division would give other shares.", "zero_of_the_shifts": "The blank only adds HfO₂ to HfO₂, which should shift nothing, yet its vacuum step lies 0.26 ± 0.05 V from that of the stack with no layer, for an unknown cause. So the zero of these shifts is unsure by about that much, and those from the blank were mostly more negative than the measured ones.", "threshold_shift_of_all_cells_V": {"mean": -0.501, "standard_error": 0.077, "cells": 128, "mean_from_the_stack_with_no_layer": -0.236}, "r2SCAN": {"vacuum_step_hafnia_less_silica_eV": -0.513, "slab_gap_eV": 3.016, "highest_filled_state_shares": {"Si": 0.0, "O": 0.94, "Hf": 0.05, "W": 0.0, "Sr": 0.0}, "lowest_empty_state_shares": {"Si": 0.01, "O": 0.42, "Hf": 0.02, "W": 0.53, "Sr": 0.01}, "threshold_shift_V": -0.995, "largest_force_left_eV_per_angstrom": 0.115, "dopants": {"Sr": {"effective_coordination_number": 6.58, "oxygen_bond_angstrom": 2.585, "share_of_its_oxygens_on_Si": 0.0, "share_of_its_oxygens_on_Hf": 0.54}, "W": {"effective_coordination_number": 4.3, "oxygen_bond_angstrom": 1.808, "share_of_its_oxygens_on_Si": 0.15, "share_of_its_oxygens_on_Hf": 0.5}}, "Si_O_Si_bridges": 45, "oxygens_on_one_Si": 6, "O_O_bonds": 0}, "structure_from_the_learned_potentials": {"cell_angstrom": [10.5, 10.5, 31.0], "elements": "Si O O O O O O Si O Si O O Si O Si Si O O O O O O O Si O Si Si Si O Si O O Si O Si O O O Si Si O O O O O O Si Si O O O O O O Si Si O O O O O Si Si O O O O Si O Si O Si O Hf Hf O Hf Hf Hf O O Hf Hf O O Hf Hf O Hf O O O O O O O Hf O Hf Hf O O O Hf O O O O O O Hf O O Hf O O O Hf O O O Hf O O O Hf O Hf O O O O O O O Hf Hf O Hf Hf O O O O O W O O O W Sr Sr W O O O O O O W O O O O O O W O O W O O", "tags": "0001010101010001011001101010100111000001011010011110001100101100101111101222212122212212112121222111122122112211111112222221122111212121122121111111111111111111111111111111", "positions_angstrom": [[4.192, 7.309, 6.584], [10.113, 2.678, 7.26], [5.676, 0.878, 5.462], [5.259, 3.581, 14.673], [7.445, 2.252, 6.967], [3.966, 7.644, 12.894], [2.158, 2.069, 6.738], [5.397, 8.2, 12.233], [2.629, 6.923, 6.356], [0.765, 2.812, 12.615], [1.363, 6.406, 8.684], [4.433, 4.518, 12.347], [7.486, 5.762, 8.918], [6.693, 7.176, 8.805], [5.198, 10.013, 6.281], [8.165, 0.325, 10.071], [8.448, 8.192, 6.717], [7.681, 5.444, 10.512], [2.388, 8.076, 10.374], [10.499, 6.681, 6.316], [5.989, 3.708, 5.594], [3.907, 3.321, 10.119], [2.512, 5.48, 10.888], [3.377, 1.341, 7.534], [1.862, 9.181, 13.083], [1.363, 6.176, 7.056], [9.127, 0.766, 12.725], [5.959, 2.256, 6.344], [5.741, 9.696, 12.787], [1.162, 3.162, 7.42], [6.44, 9.789, 7.302], [9.008, 6.075, 12.807], [1.62, 6.633, 10.215], [9.021, 10.387, 11.373], [8.837, 1.728, 7.564], [5.156, 6.067, 6.224], [8.263, 9.516, 9.12], [6.666, 4.734, 7.964], [5.213, 7.354, 9.422], [0.117, 5.948, 12.544], [4.788, 8.552, 5.677], [5.411, 2.044, 12.579], [4.879, 5.859, 10.038], [4.737, 2.256, 7.444], [6.682, 0.64, 10.704], [1.644, 3.34, 8.975], [6.424, 5.077, 6.37], [6.283, 0.684, 12.289], [7.591, 0.994, 13.204], [4.985, 4.014, 17.57], [1.84, 2.442, 11.437], [8.926, 6.031, 8.234], [8.643, 1.626, 9.172], [3.774, 10.405, 6.95], [5.562, 3.592, 13.041], [7.552, 5.768, 12.118], [4.245, 7.67, 8.181], [7.83, 5.786, 5.869], [5.168, 8.398, 10.634], [1.404, 4.589, 6.733], [1.286, 6.696, 13.475], [2.492, 7.77, 13.62], [8.938, 6.659, 6.724], [8.978, 0.225, 6.952], [9.796, 2.187, 12.298], [2.813, 1.052, 9.031], [0.263, 6.648, 11.079], [2.539, 2.428, 9.972], [1.21, 2.257, 14.069], [3.961, 4.78, 10.815], [6.55, 7.05, 12.419], [8.029, 9.513, 7.51], [6.037, 4.508, 19.98], [9.556, 1.515, 25.112], [4.308, 9.348, 24.011], [0.809, 7.909, 25.535], [6.057, 1.513, 25.112], [2.802, 0.404, 18.033], [9.556, 6.764, 25.111], [4.256, 6.876, 21.486], [2.558, 8.232, 23.718], [7.806, 9.351, 24.014], [2.557, 6.761, 25.108], [2.15, 9.836, 19.621], [0.803, 5.469, 25.477], [0.807, 4.098, 24.009], [0.838, 3.142, 20.206], [7.802, 5.471, 25.484], [4.369, 3.193, 20.252], [0.727, 4.358, 21.831], [7.808, 2.663, 25.538], [0.816, 9.601, 21.836], [6.057, 2.984, 23.723], [3.952, 1.627, 16.669], [7.808, 7.912, 25.539], [4.306, 7.91, 25.537], [7.805, 4.101, 24.012], [2.102, 6.976, 19.681], [9.54, 5.768, 21.437], [5.978, 0.447, 21.385], [7.858, 9.509, 21.889], [2.557, 2.981, 23.717], [4.305, 2.66, 25.536], [2.644, 0.359, 21.396], [7.802, 0.222, 25.487], [9.545, 0.262, 23.527], [6.468, 7.142, 19.772], [9.643, 4.489, 19.753], [0.809, 2.66, 25.536], [2.552, 0.257, 23.526], [2.554, 5.891, 21.358], [5.843, 7.742, 15.811], [4.318, 4.362, 21.892], [0.15, 1.179, 15.423], [4.311, 9.714, 21.849], [0.465, 8.221, 17.914], [0.752, 3.347, 18.095], [0.807, 9.348, 24.01], [9.555, 8.236, 23.723], [6.052, 0.261, 23.527], [0.803, 0.219, 25.479], [4.307, 4.099, 24.01], [2.553, 5.507, 23.525], [0.941, 1.596, 21.488], [7.775, 7.009, 21.756], [6.057, 6.761, 25.111], [6.051, 5.51, 23.525], [5.944, 5.92, 21.447], [2.589, 4.353, 19.927], [0.736, 6.919, 21.739], [4.307, 0.218, 25.482], [0.539, 4.412, 12.636], [6.058, 8.234, 23.723], [7.784, 1.542, 21.664], [9.544, 5.511, 23.526], [7.722, 3.057, 20.276], [9.58, 0.531, 21.374], [9.556, 2.985, 23.723], [2.557, 1.512, 25.11], [0.715, 8.313, 20.163], [4.306, 5.468, 25.481], [4.225, 1.7, 21.613], [7.892, 4.362, 21.843], [1.487, 0.461, 16.656], [9.527, 2.007, 19.877], [9.4, 8.735, 17.133], [3.608, 0.184, 11.352], [2.864, 7.852, 15.223], [4.161, 9.49, 17.414], [9.511, 3.719, 17.62], [1.646, 5.802, 17.705], [6.737, 5.866, 17.804], [4.262, 7.982, 16.456], [0.924, 0.07, 10.648], [7.952, 8.235, 18.118], [2.698, 4.174, 16.031], [6.563, 9.702, 19.863], [9.406, 7.212, 19.969], [4.072, 6.62, 17.52], [2.215, 9.682, 11.304], [9.548, 5.361, 17.051], [7.795, 3.477, 18.169], [9.373, 10.464, 16.683], [9.408, 9.631, 19.909], [6.955, 4.401, 12.81], [2.816, 1.83, 19.472], [7.783, 8.37, 20.284], [9.937, 0.11, 13.937], [6.01, 1.952, 19.898], [4.202, 3.314, 16.177], [9.306, 7.856, 15.669], [9.519, 2.716, 16.11]]}, "structure_after_r2SCAN": {"cell_angstrom": [10.5, 10.5, 31.0], "elements": "Si O O O O O O Si O Si O O Si O Si Si O O O O O O O Si O Si Si Si O Si O O Si O Si O O O Si Si O O O O O O Si Si O O O O O O Si Si O O O O O Si Si O O O O Si O Si O Si O Hf Hf O Hf Hf Hf O O Hf Hf O O Hf Hf O Hf O O O O O O O Hf O Hf Hf O O O Hf O O O O O O Hf O O Hf O O O Hf O O O Hf O O O Hf O Hf O O O O O O O Hf Hf O Hf Hf O O O O O W O O O W Sr Sr W O O O O O O W O O O O O O W O O W O O", "tags": "0001010101010001011001101010100111000001011010011110001100101100101111101222212122212212112121222111122122112211111112222221122111212121122121111111111111111111111111111111", "positions_angstrom": [[4.192, 7.309, 6.584], [10.113, 2.678, 7.26], [5.676, 0.878, 5.462], [5.417, 3.644, 14.62], [7.445, 2.252, 6.967], [4.047, 7.609, 12.911], [2.158, 2.069, 6.738], [5.469, 8.166, 12.245], [2.629, 6.923, 6.356], [0.845, 2.825, 12.622], [1.363, 6.406, 8.684], [4.53, 4.485, 12.291], [7.486, 5.762, 8.918], [6.693, 7.176, 8.805], [5.198, 10.013, 6.281], [8.199, 0.321, 10.075], [8.448, 8.192, 6.717], [7.732, 5.442, 10.496], [2.449, 8.054, 10.391], [10.499, 6.681, 6.316], [5.989, 3.708, 5.594], [3.941, 3.311, 10.068], [2.559, 5.456, 10.865], [3.377, 1.341, 7.534], [2.004, 9.19, 13.147], [1.363, 6.176, 7.056], [9.226, 0.765, 12.718], [5.959, 2.256, 6.344], [5.811, 9.662, 12.805], [1.162, 3.162, 7.42], [6.44, 9.789, 7.302], [9.077, 6.073, 12.81], [1.668, 6.624, 10.214], [9.106, 10.416, 11.344], [8.837, 1.728, 7.564], [5.156, 6.067, 6.224], [8.263, 9.516, 9.12], [6.666, 4.734, 7.964], [5.213, 7.354, 9.422], [0.188, 5.954, 12.556], [4.788, 8.552, 5.677], [5.501, 2.02, 12.588], [4.91, 5.847, 10.007], [4.737, 2.256, 7.444], [6.726, 0.605, 10.726], [1.644, 3.34, 8.975], [6.424, 5.077, 6.37], [6.359, 0.65, 12.314], [7.684, 0.945, 13.204], [5.152, 4.162, 17.493], [1.898, 2.444, 11.429], [8.926, 6.031, 8.234], [8.643, 1.626, 9.172], [3.774, 10.405, 6.95], [5.669, 3.579, 12.997], [7.636, 5.756, 12.102], [4.245, 7.67, 8.181], [7.83, 5.786, 5.869], [5.199, 8.378, 10.651], [1.404, 4.589, 6.733], [1.363, 6.707, 13.477], [2.585, 7.752, 13.664], [8.938, 6.659, 6.724], [8.978, 0.225, 6.952], [9.871, 2.204, 12.314], [2.813, 1.052, 9.031], [0.323, 6.646, 11.089], [2.561, 2.434, 9.96], [1.347, 2.279, 14.05], [4.008, 4.759, 10.784], [6.622, 7.022, 12.41], [8.029, 9.513, 7.51], [6.241, 4.616, 19.889], [9.764, 1.638, 25.017], [4.516, 9.472, 23.916], [1.017, 8.033, 25.44], [6.265, 1.637, 25.018], [2.961, 0.516, 17.954], [9.764, 6.888, 25.016], [4.465, 7.0, 21.418], [2.766, 8.355, 23.624], [8.014, 9.475, 23.919], [2.765, 6.884, 25.013], [2.353, 9.941, 19.533], [1.011, 5.592, 25.383], [1.015, 4.221, 23.914], [1.064, 3.264, 20.114], [8.01, 5.594, 25.389], [4.57, 3.315, 20.154], [0.93, 4.478, 21.731], [8.016, 2.787, 25.443], [1.013, 9.729, 21.738], [6.265, 3.107, 23.628], [3.974, 1.828, 16.592], [8.016, 8.036, 25.444], [4.514, 8.033, 25.442], [8.013, 4.224, 23.917], [2.315, 7.11, 19.602], [9.754, 5.879, 21.348], [6.172, 0.563, 21.29], [8.075, 9.631, 21.794], [2.765, 3.105, 23.622], [4.513, 2.784, 25.442], [2.85, 0.479, 21.309], [8.01, 0.345, 25.392], [9.753, 0.385, 23.432], [6.682, 7.243, 19.706], [9.879, 4.613, 19.632], [1.017, 2.783, 25.441], [2.76, 0.38, 23.431], [2.77, 6.015, 21.273], [5.994, 7.847, 15.673], [4.526, 4.486, 21.791], [0.256, 1.219, 15.404], [4.513, 9.843, 21.748], [0.638, 8.339, 17.842], [0.982, 3.491, 17.998], [1.015, 9.471, 23.915], [9.763, 8.359, 23.628], [6.26, 0.384, 23.432], [1.011, 0.342, 25.384], [4.515, 4.222, 23.915], [2.761, 5.63, 23.43], [1.148, 1.721, 21.391], [7.984, 7.151, 21.699], [6.265, 6.885, 25.016], [6.259, 5.634, 23.43], [6.146, 6.036, 21.365], [2.802, 4.484, 19.829], [0.938, 7.043, 21.654], [4.515, 0.342, 25.387], [0.617, 4.424, 12.635], [6.266, 8.358, 23.628], [7.99, 1.657, 21.557], [9.752, 5.634, 23.431], [7.911, 3.166, 20.182], [9.792, 0.658, 21.275], [9.764, 3.109, 23.628], [2.765, 1.635, 25.015], [0.913, 8.427, 20.086], [4.514, 5.591, 25.386], [4.423, 1.826, 21.516], [8.107, 4.486, 21.733], [1.613, 0.506, 16.613], [9.741, 2.132, 19.776], [9.568, 8.848, 17.065], [3.694, 0.164, 11.348], [2.972, 7.814, 15.259], [4.35, 9.661, 17.256], [9.73, 3.862, 17.557], [1.844, 5.964, 17.632], [6.936, 5.979, 17.736], [4.448, 8.094, 16.394], [1.009, 0.048, 10.747], [8.125, 8.306, 18.019], [2.895, 4.45, 15.903], [6.75, 9.796, 19.782], [9.599, 7.314, 19.88], [4.337, 6.802, 17.548], [2.313, 9.651, 11.353], [9.753, 5.493, 16.95], [8.006, 3.618, 18.089], [9.472, 10.595, 16.656], [9.599, 9.749, 19.804], [7.066, 4.363, 12.749], [3.006, 1.949, 19.381], [7.984, 8.482, 20.222], [10.071, 0.121, 13.906], [6.207, 2.057, 19.799], [4.333, 3.491, 16.109], [9.507, 8.015, 15.574], [9.723, 2.831, 16.057]]}, "run_times": ["melt and quench of 2 cells with the learned potential PET-MAD, 64 runs (172 atoms): 2,326 to 5,954 s each on 4 vCPUs (AMD EPYC, Intel Xeon).", "r²SCAN relaxation, 128 runs (172 atoms): 147 to 1,812 s each on 16 vCPUs (AMD EPYC, Intel Xeon).", "HSE06 single point, 4 runs (172 atoms): 486 to 867 s each on 16 vCPUs (AMD EPYC, Intel Xeon)."]}